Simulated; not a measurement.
{"formula": "C15H12N4", "space_group": "P-1", "property": "band gap under pressure", "method": {"name": "r²SCAN+rVV10, from cells of slightly less and more volume with the shape and atoms relaxed, at 0 K", "program": "dft", "known_error": "In our tests of r²SCAN on nine mostly stiff crystals without moments, the gap's dE/d ln V was on average 1.0 eV from the measured one and its dE/dP 7 meV per GPa, though a soft crystal's error per GPa can be many times that."}, "notes": ["The remaining notes are on the crystal's structure and ground state.", "In a crystal of molecules, the gap in r²SCAN+rVV10 was typically 35 to 45% narrower than by G₀W₀ in our tests."], "caution": "Some of these results are doubtful; see the notes after them.", "structure": {"cell": {"a": 6.606, "b": 8.788, "c": 10.667, "alpha": 90.37, "beta": 103.27, "gamma": 99.64}, "sites": [["C", "2i", 0, 0.0255, 0.2505], ["C", "2i", 0.2023, 0.1467, 0.2854], ["C", "2i", 0.2052, 0.9084, 0.785], ["C", "2i", 0.2279, 0.2532, 0.1787], ["C", "2i", 0.232, 0.8065, 0.679], ["C", "2i", 0.2433, 0.1979, 0.0591], ["C", "2i", 0.2374, 0.65, 0.6956], ["C", "2i", 0.2359, 0.4118, 0.195], ["C", "2i", 0.2571, 0.2997, 0.9609], ["C", "2i", 0.253, 0.8638, 0.56], ["C", "2i", 0.2536, 0.5037, 0.0909], ["C", "2i", 0.2616, 0.561, 0.5933], ["C", "2i", 0.2699, 0.4002, 0.6101], ["C", "2i", 0.2692, 0.6677, 0.1071], ["C", "2i", 0.2772, 0.7648, 0.4643], ["H", "2i", 0.0059, 0.0492, 0.6686], ["H", "2i", 0.0091, 0.9516, 0.1701], ["H", "2i", 0.208, 0.2144, 0.3728], ["H", "2i", 0.2116, 0.8437, 0.8725], ["H", "2i", 0.2275, 0.5977, 0.7866], ["H", "2i", 0.2437, 0.0759, 0.0426], ["H", "2i", 0.2321, 0.4642, 0.2869], ["H", "2i", 0.2655, 0.2581, 0.8665], ["H", "2i", 0.2532, 0.9855, 0.5431], ["H", "2i", 0.2957, 0.8075, 0.3716], ["H", "2i", 0.3383, 1.0052, 0.806], ["H", "2i", 0.3362, 0.085, 0.3066], ["N", "2i", 0.2601, 0.4508, 0.9739], ["N", "2i", 0.2769, 0.2711, 0.6264], ["N", "2i", 0.2805, 0.6146, 0.4785], ["N", "2i", 0.286, 0.8001, 0.1218]], "relaxed_in": "r²SCAN+rVV10", "starting_structure": "a measured one from the Crystallography Open Database"}, "values": {"gap_slope_with_pressure_meV_per_GPa": null, "gap_slope_with_log_volume_eV": null, "least_direct_gap_slope_with_log_volume_eV": null, "hydrostatic_bulk_modulus_GPa": null}, "ground_state": {"method": "r²SCAN+rVV10", "program": "dft", "energy_above_hull_meV_per_atom": 247, "band_gap_eV": 3.66, "magnetic_order": "none"}, "notes_on_the_results": {"notes": ["Under pressure the cell has a strain that costs next to nothing, so no slope is given.", "Its elastic constants didn't settle whether the structure is mechanically stable, and these results are for it with its symmetry kept.", "The remaining notes are on the crystal's structure and ground state.", "Its volume ends 7% smaller than in the measured structure from which it began. The calculation leaves out thermal and zero-point expansion."]}, "run_times": {"this_property": ["r²SCAN+rVV10 relaxation in a fixed cell, 7 runs (62 atoms, 72 k-points): from 46 s (1 step) to 4.3 min (10 steps) on 16 vCPUs, summing to 15 min."]}}